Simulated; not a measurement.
{"formula": "Ce3Sn5", "space_group": "Cmcm", "property": "orbital make-up of the electronic states", "method": {"name": "r²SCAN, with Löwdin's projections of the states", "program": "our DFT code", "known_error": "In our tests on 61 crystals, our DFT code and VASP agreed within 0.05 eV on a centre and 1 point on a share nine times in ten, but another choice of orbitals often changes a share by 10 to 60% of itself, and typically moves a centre by 0.1 eV, or by 0.3 for an early metal's d and 0.7 for a metal's p."}, "notes": ["Our DFT code projects the states on free atoms' orbitals, made orthogonal by Löwdin's method, and our own script averages over energy, so counts and shares are approximate.", "A shell's centre is the mean energy of the middle 80% of its filled states, over all its element's atoms, and its marks are the means around their 10% and 90% points. Its count includes its share of the bonds, so a formally empty shell has one too.", "Energies are from the Fermi level, and states are counted down to −12 eV, or −17 for Ce 5d, Sn 5s and Sn 5p. A shell may have gaps between its marks, so its centre is a mean and needn't be a level. Weight in a distant band can pull a mark far out, and the centre too.", "Densities of states are of both spins, and are converged to about 5%, except beside narrow peaks and in dips. Those at the Fermi level are averaged over about 0.1 eV, so beside a steep edge they take in its tail.", "The rest of the states lies in shells that aren't named, such as most elements' outer s, or in no orbital, as between the atoms. Most metals' empty p shells aren't projected on, so their neighbours' counts and shares take in part of that weight.", "The d shell of Ce is wide enough to take in part of the neighbours' states, so its weight in the filled states and at the Fermi level can be too high.", "These states are calculated without spin–orbit coupling, which would split Ce 4f and Sn 5p.", "The remaining notes are on the crystal's structure and ground state.", "r²SCAN leaves the 4f electron of trivalent Ce at the Fermi level, which can make an insulator a metal. A partly filled 4f shell has several states in r²SCAN, and a calculation can end in one that is up to 0.1 eV per atom above the lowest.", "r²SCAN can give a metal moments that are too large, or that the real one lacks, and can choose the wrong order."], "caution": "The crystal's structure or ground state is in some doubt; see the notes after the results.", "structure": {"cell": {"a": 10.355, "b": 8.305, "c": 10.537}, "sites": [["Ce", "4c", 0, 0.1357, 0.25], ["Ce", "8e", 0.2971, 0, 0], ["Sn", "4c", 0, 0.5249, 0.25], ["Sn", "8f", 0, 0.1821, 0.5476], ["Sn", "8g", 0.21, 0.7833, 0.25]], "relaxed_in": "r²SCAN", "starting_structure": "a calculated one from the Materials Project"}, "values": {"filled_shells": {"Ce 5d": {"electrons_per_atom": 2.2, "centre_eV": -2.41, "lower_mark_eV": -7.1, "upper_mark_eV": -0.5}, "Ce 4f": {"electrons_per_atom": 1.2, "centre_eV": -0.53, "lower_mark_eV": -1.4, "upper_mark_eV": -0.2}, "Sn 5s": {"electrons_per_atom": 1.4, "centre_eV": -7.49, "lower_mark_eV": -10.0, "upper_mark_eV": -4.2}, "Sn 5p": {"electrons_per_atom": 2.6, "centre_eV": -2.71, "lower_mark_eV": -6.4, "upper_mark_eV": -0.9}}, "states_at_the_fermi_level_per_eV_per_atom": 0.82, "mean_states_per_eV_per_atom_in_ranges_from_the_fermi_level": {"−1.5 to 0 eV": 0.7, "−0.3 to 0 eV": 0.57, "0 to 0.3 eV": 1.03, "0 to 1.5 eV": 2.89}, "shares_at_the_fermi_level_percent": {"Ce 4f": 34, "Ce 5d": 29, "Sn 5p": 28, "Sn 5s": 5, "the rest": 4}, "states_at_the_fermi_level_per_eV_per_atom_of_its_element": {"Ce 5d": 0.64, "Ce 4f": 0.74, "Sn 5s": 0.071, "Sn 5p": 0.36}}, "ground_state": {"method": "r²SCAN", "program": "our DFT code", "energy_above_hull_meV_per_atom": 6, "magnetic_order": "ferromagnetic", "kind_of_order_is_decided_in_this_method": false}, "notes_on_the_results": {"notes": ["Within 1.5 eV of the Fermi level the density of states, per eV and atom and averaged over about 0.1 eV, is highest (6.74) at +1.45 eV. Within 1.5 eV of the Fermi level it is lowest (0.47) at −0.20 eV.", "The remaining notes are on the crystal's structure and ground state.", "The magnetic order is undecided, since the lowest states are too close to rank with confidence."]}, "run_times": {"this_property": ["Our DFT code, r²SCAN single point with density of states (16 atoms, 144 k-points, 700-point k-mesh for the density of states, spin-polarised): 5.7 min on 16 vCPUs (AMD EPYC)."]}}